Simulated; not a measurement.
{"step": "SiH2OC(CF3)(CHC(CF3)(O))* → SiHOC(CF3)(CHC(CF3)(O))* + H*", "face": "Rh(100)", "about": "Part of a network of reactions for the thermal atomic layer deposition of Rh on itself. The slab was cut from the crystal at rev-vdW-DF2's lattice (a = 3.811 Å), and is 7.6 Å thick, with its lowest 60% of atoms held. In rev-vdW-DF2 its surface energy is 14% above that of the lowest face that was tried, (111). In rev-vdW-DF2's tests of this slab with Cl, CO and an adatom, a finer k-mesh than the energies' moved an energy of adsorption by up to 0.01 eV (0.6%), a wider cell (where the site was the same) by 0.007 eV (0.4%), and more held layers by 0.02 eV (1.1%), where the percentages are of those energies' mean size.", "method": "Plane-wave PAW DFT in our DFT code. rev-vdW-DF2 made the structures and vibrations, from starts that learned potentials proposed, and r²SCAN+rVV10, optB88-vdW and RPBE are single points on those structures. optB88-vdW is close kin to rev-vdW-DF2, so their agreement shows little, and RPBE has no dispersion, so it binds large fragments too weakly. A star marks what is adsorbed. Each fragment is alone in its cell on a clean face, where a film that grows is crowded and rough. Energies are electronic, with no zero-point energy unless they say so. The slab is Rh125, with its lowest 75 atoms held, in a cell of 1.82 nm² by 25 Å, with a dipole correction. Its k-mesh is 2×2 shifted for structures and 3×3 shifted for energies, which are extrapolated from a Gaussian smearing of 0.2 eV. Each energy had a search for lower electronic states. rev-vdW-DF2's also tested for a magnet, and the other methods have spin only where it found one. Wavenumbers are with the slab held still, so by the reduced mass the stretch of a bond to one of its atoms is too low, by up to about half where that atom is much the lighter. Reactants and products are each at their lowest found, and apart, from runs that aren't among those timed here. Atoms count as bonded within 1.22 times the sum of their covalent radii plus 0.1 Å, and hollows of different stacking aren't told apart.", "search": "The learned potential PET-MAD began 18 scans and 40 guesses with the bonds half made, and refined the lowest, which it also tried at 24 other places. Another learned potential climbed from 32 copies of the lowest tops. DFT tried 2 of the lowest paths, and a lower one may exist. Moves between sites and conformers are taken to be faster than the step. One calculator jumped between all these structures, which is the likely cause of any warning on its trajectory's energy.", "known_errors": ["Against 15 barriers of small molecules on Ru, Rh, Ir and NiAl, derived from measurements (three are those of functionals that match molecular beams, one of them RPBE), the mean absolute error was 0.41 eV (46% of the mean size) in rev-vdW-DF2, 0.50 (55%) in r²SCAN+rVV10, 0.35 (39%) in optB88-vdW and 0.16 (18%) in RPBE. On average rev-vdW-DF2 put the 7 from the gas 0.56 eV (77%) too low, the 5 splittings on the surface 0.29 eV (31%) too low and the 3 recombinations 0.28 eV (22%) too high. In rev-vdW-DF2, 29 differences between them of over 0.2 eV (0.87 on average) were 58% off, and 86% had the right sign. So rev-vdW-DF2 missed our pass mark (0.2 eV and 25%, with differences under 50% off and 85% right in sign). RPBE met it. Trends between faces are barely tested. No measured case had a halogen, a precursor or a large ligand, or was on Mo or a silicide.", "A random 162 steps were searched again on PET-MAD alone, about three times as hard and from another seed. In rev-vdW-DF2 its top was over 0.1 eV lower (about 14% of a typical barrier) in 24, and that much higher in 11. Only 10 of the lower ones were converged saddles that lead to the products, and those were at most 0.5 eV lower.", "As a test of the program alone, VASP made r²SCAN+rVV10 single points on the same structures for 1099 steps of smaller fragments without spin. Its barriers differed from our DFT code's by a mean 0.004 eV (0.6% of their mean size), and by at most 0.03."], "outcome": "The top is a saddle that was converged on DFT's forces, with a negative curvature along its mode. DFT relaxations from its two sides gave the structures before and after it. Those could stop at 0.05 eV/Å, so either may be a shelf and no true minimum. The saddle's mode hardly changes the reacting Si–H distance, so it's mainly another motion, such as a turn, a slide or an approach to the slab.", "top_above_the_reactants_eV": {"rev-vdW-DF2": 0.02, "r²SCAN+rVV10": 0.02, "optB88-vdW": 0.04, "RPBE": 0.03, "range": "0.02 eV, of values near zero (0.02 eV without RPBE)"}, "reaction_energy_eV": {"rev-vdW-DF2": -0.96, "r²SCAN+rVV10": -1.13, "optB88-vdW": -0.82, "RPBE": -0.86, "range": "0.31 eV, 33% of their mean size (0.31 eV without RPBE)", "signs": "agree"}, "rates": {"about": "By transition-state theory, at kT/h over the highest in free energy of the top and the two sides, with no tunnelling, diffusion or count of equivalent paths. Where two fragments meet, a constant is per site, and is to be multiplied by both coverages. The adsorbate's atoms vibrate harmonically on a rigid slab, with imaginary modes and those under 50 cm⁻¹ raised to that, which understates the entropy of what is loosely bound.", "°C": [200, 300, 400], "forward": {"rev-vdW-DF2_zero_point_change_to_the_top_eV": -0.03, "rev-vdW-DF2_prefactor_over_the_top_at_300_°C_per_s": "2.5e+12", "log10_rate_constant_per_s": {"rev-vdW-DF2": [12.5, 12.5, 12.5], "r²SCAN+rVV10": [12.5, 12.5, 12.5], "optB88-vdW": [12.3, 12.3, 12.4], "RPBE": [12.4, 12.4, 12.4], "range": [0.2, 0.2, 0.1], "range_without_RPBE": [0.2, 0.2, 0.1]}}, "backward": {"rev-vdW-DF2_zero_point_change_to_the_top_eV": 0.04, "rev-vdW-DF2_prefactor_over_the_top_at_300_°C_per_s": "2.8e+12", "log10_rate_constant_per_s": {"rev-vdW-DF2": [1.6, 3.5, 4.8], "r²SCAN+rVV10": [-0.2, 2.0, 3.5], "optB88-vdW": [2.8, 4.5, 5.7], "RPBE": [2.5, 4.2, 5.5], "range": [3.0, 2.5, 2.2], "range_without_RPBE": [3.0, 2.5, 2.2]}}}, "in_rev-vdW-DF2": {"apart": {"SiH2OC(CF3)(CHC(CF3)(O))*": "O to 1 Rh (×2); C to 1 Rh (×2); C to 2 Rh; Si to 2 Rh", "H*": "H to 2 Rh", "SiHOC(CF3)(CHC(CF3)(O))*": "O to 2 Rh; C to 1 Rh (×3); Si to 4 Rh"}, "along_the_path": {"before": {"eV_against_the_top_on_the_structures_mesh": -0.02, "parting_Si7–H8_Å": 1.5, "bonded": "O to 1 Rh (×2); C to 1 Rh (×2); C to 2 Rh; Si to 2 Rh"}, "top": {"eV_against_the_top_on_the_structures_mesh": 0.0, "parting_Si7–H8_Å": 1.52, "bonded": "O to 1 Rh (×2); C to 1 Rh (×2); C to 2 Rh; Si to 2 Rh"}, "after": {"eV_against_the_top_on_the_structures_mesh": -1.2, "parting_Si7–H8_Å": 3.1, "bonded": "O to 1 Rh (×2); C to 1 Rh (×2); C to 2 Rh; Si to 4 Rh; H to 2 Rh"}}, "at_the_top": {"bonds_to_the_slab_Å": {"O1–Rh(s)": [2.01], "C2–Rh(s)": [2.14], "C3–Rh(s)": [2.31, 2.43], "C5–Rh(s)": [2.1], "O6–Rh(s)": [2.31], "Si7–Rh(s)": [2.34, 2.61]}, "own_bonds_Å": {"O1–C2": 1.33, "C2–C3": 1.47, "C3–C5": 1.46, "C5–O6": 1.39, "O6–Si7": 1.78, "Si7–H8": 1.52, "Si7–H9": 1.5, "C5–C10": 1.53, "C10–F11": 1.35, "C10–F12": 1.36, "C10–F13": 1.35, "C2–C14": 1.54, "C14–F15": 1.35, "C14–F16": 1.36, "C14–F17": 1.36}, "bader_charge_e": -0.46, "bader_charges_e": {"O1": -0.97, "C2": 0.61, "C3": -0.11, "C5": 0.48, "O6": -1.23, "Si7": 2.19, "C10": 1.74, "F11": -0.61, "F12": -0.64, "F13": -0.64, "C14": 1.74, "F15": -0.61, "F16": -0.64, "F17": -0.64}, "work_function_eV": {"clean": 5.37, "with_it": 5.52}, "d_band_centre_of_the_bonded_atoms_when_clean_eV": -1.69, "largest_move_of_a_slab_atom_Å": 0.16, "wavenumbers_cm-1": "69i 47 56 59 60 72 91 114 135 182 207 215 233 259 283 285 302 327 368 382 404 460 470 505 513 545 579 612 638 642 676 711 736 773 816 865 891 969 998 1055 1068 1086 1097 1160 1188 1197 1241 1375 1920 2113 3083", "structure_Å": "O1 0.00 0.00 1.99; C2 -0.08 -1.33 2.06; C3 -1.36 -2.05 2.04; H4 -1.30 -3.06 2.45; C5 -2.69 -1.46 2.12; O6 -2.79 -0.08 2.21; Si7 -4.20 1.01 2.03; H8 -3.46 2.32 2.27; H9 -5.06 0.75 3.22; C10 -3.64 -2.17 3.10; F11 -3.40 -1.74 4.37; F12 -4.95 -1.90 2.84; F13 -3.49 -3.51 3.09; C14 0.95 -1.90 3.06; F15 0.66 -1.48 4.31; F16 2.21 -1.47 2.78; F17 0.97 -3.25 3.08; Rh(s) 0.10 0.56 0.06; Rh(s) 0.09 -2.16 0.10; Rh(s) -2.67 -2.17 0.15; Rh(s) -2.61 0.56 0.00; Rh(s) -5.31 0.56 0.02"}}, "notes": ["Whatever has over nine atoms other than H is in a wider cell than the rest. Each energy is taken against its own cell's clean slab.", "Past the top further bonds part, to give hfac* + SiH* + H*, so the path doesn't end at the equation's products, and any backward rate follows only from detailed balance."], "run_times": ["a search for a fragment's poses with the learned potential PET-MAD (142 atoms): 1,912 s on 16 vCPUs (AMD EPYC).", "a search for a step's saddles with the learned potential PET-MAD (142 atoms): 2,014 s on 16 vCPUs (AMD EPYC).", "rev-vdW-DF2 search for a saddle and its ends in our DFT code, with the learned potential PET-MAD choosing the steps (142 atoms): 1,995 s on 16 vCPUs (Intel Xeon).", "rev-vdW-DF2 relaxation of a slab in our DFT code (125 atoms): 209 s on 16 vCPUs (Intel Xeon).", "a run of our DFT code that needed more memory, 2 runs (125 to 142 atoms): 339 to 912 s each on 16 vCPUs (AMD EPYC, Intel Xeon).", "rev-vdW-DF2 single point on a slab in our DFT code, with a search for lower electronic states, 2 runs (125 to 142 atoms): 1,073 to 2,273 s each on 32 vCPUs (Intel Xeon).", "r²SCAN+rVV10 single point on a slab in our DFT code, with a search for lower electronic states, 2 runs (125 to 142 atoms): 561 to 649 s each on 16 vCPUs (Intel Xeon).", "optB88-vdW single point on a slab in our DFT code, with a search for lower electronic states, 2 runs (125 to 142 atoms): 151 to 287 s each on 16 vCPUs (AMD EPYC).", "RPBE single point on a slab in our DFT code, with a search for lower electronic states, 2 runs (125 to 142 atoms): 203 to 285 s each on 16 vCPUs (Intel Xeon).", "rev-vdW-DF2 single point on a slab in our DFT code, with a search for lower electronic states (125 atoms): 210 s on 16 vCPUs (Intel Xeon).", "searches for saddles and their ends with a learned potential, and not DFT (142 atoms): 38 s on one shared H100.", "rev-vdW-DF2 force constants of an adsorbate by finite differences in our DFT code, 3 runs (142 atoms): 1,695 to 2,519 s each on 16 vCPUs (AMD EPYC, Intel Xeon)."]}